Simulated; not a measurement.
{"formula": "Y6Cu5Au", "space_group": "Cmmm", "property": "plasma frequency and Fermi velocity", "method": {"name": "r²SCAN", "program": "The DFT code and BoltzTraP2 26.3.1", "known_error": "In our tests on 28 metals, its plasma frequencies missed the measured ones by 13% in the median and were mostly too high, most of all in the magnets Fe and FeSn, at 1.7 and 2.6 times the measured."}, "notes": ["BoltzTraP2 interpolated the bands from 972 irreducible k-points. The sums over the Fermi surface are at 300 K, without spin–orbit coupling. The plasma frequency is Drude's, unscreened. All electrons are taken to have one mean free path λ, which isn't calculated. Correlations that make electrons heavier are left out."], "values": {"plasma_frequency_eV": 4.54, "rms_fermi_velocity_1e5_m_per_s": 5.63, "resistivity_times_mean_free_path_1e-16_ohm_m2": 14.0, "lowest_plasma_frequency_eV": 4.3, "highest_plasma_frequency_eV": 4.68, "resistivity_times_mean_free_path_along_best_axis_1e-16_ohm_m2": 13.1, "resistivity_times_mean_free_path_along_worst_axis_1e-16_ohm_m2": 15.9}, "structure": {"cell": {"a": 4.926, "b": 14.787, "c": 6.984}, "sites": [["Y", "4k", 0, 0, 0.2459], ["Y", "8n", 0, 0.3317, 0.2476], ["Cu", "2b", 0.5, 0, 0], ["Cu", "4i", 0, 0.1646, 0], ["Cu", "4j", 0, 0.1699, 0.5], ["Au", "2c", 0.5, 0, 0.5]], "relaxed_in": "r²SCAN", "starting_structure": "a calculated one from the Alexandria database"}, "ground_state": {"method": "r²SCAN", "program": "dft", "energy_above_hull_meV_per_atom": 23, "magnetic_order": "none"}, "notes_on_the_results": {"notes": ["The plasma frequency is 4.68 eV along b, 4.63 along a and 4.30 along c, with a root mean square of 4.54. On their own k-mesh, these sums have 0.53 states per eV and atom at the Fermi level.", "The resistivity times λ is 13.1 × 10⁻¹⁶ Ω m² along b, 13.3 along a and 15.9 along c, with a harmonic mean of 14.0."]}, "run_times": {"this_property": ["r²SCAN single point with band energies, 8 runs (12 atoms, 200 k-points): from 10 s (bands at 70 k-points) to 26 s (bands at 320 k-points) on 16 vCPUs (AMD EPYC), summing to 2.8 min.", "BoltzTraP2, band interpolation and Boltzmann transport, 4 runs (12 atoms, 10 bands): from 4 s (70 irreducible k-points) to 9 s (972 irreducible k-points) on 4 vCPUs (Intel Xeon), summing to 24 s.", "Together these used 46 vCPU-minutes."]}}